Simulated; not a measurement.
{"material": "amorphous Sb₄₆Te₅₄", "family": "selector and phase-change alloys", "design": {"base": "Te", "second": "Sb", "second_percent": 46, "third": null, "third_percent": 0, "fourth": null, "fourth_percent": 0}, "nominal_atomic_percent": {"Sb": 46.0, "Te": 54.0}, "method": "One cell of this glass, which learned potentials quenched from the melt and DFT then relaxed. One cell's values scatter about the glass's. The melts were cooled under a load, which was chosen to bring six trial glasses near their measured densities. So fast a quench leaves more disorder than a real glass has, and the composition may really crystallise or unmix. The cells were relaxed in r²SCAN+rVV10 at one k-point, without spin, first by VASP and then more tightly by our DFT code, which moved this cell's atoms by up to 0.08 Å. The density, the neighbours, the spectrum and HSE06's levels are our DFT code's, of the cells as it left them. The moduli, the formation energy and any dielectric constant are VASP's, of the cells as VASP had left them. A cell counts as relaxed if no force is over 0.15 eV/Å. A learned potential proposes how the ions follow a strain or a field, and directions in which it slides are pinned. That can leave one cell's modulus a fifth too high. The moduli are Voigt's averages, an upper bound. Neighbours are counted within 0.4 Å of the sum of their covalent radii but not across four-membered rings, and their means are over the atoms. The mean bond length averages each kind of bond's median. The formation energy is from the elements' crystals and molecules, whose runs had their own cutoff and k-meshes, with no correction. The electrons' responses are plain r²SCAN's. The spectrum is our DFT code's, of independent electrons on a 2×2×2 mesh, with the empty bands raised by HSE06's shift. Tauc's line is fitted where α is 100,000 to 400,000 per cm. The index is at 1550 nm, from that spectrum alone. The index leaves out the defects' absorption, below the Tauc gap or under 0.25 eV in r²SCAN. A nearly gapless cell's index can be a fifth from the others'. In plain r²SCAN this cell's gap is 0.52 eV at Γ, but 0.39 eV on the spectrum's mesh, so a gap at Γ overstates its band gap.", "check_against_measurements": {"summary": "Against measurements on chalcogenide films and glasses, this method's mean error, and its root-mean-square error in a change, were: density 3% low and 4% (32 cases, and 1 with no value); Young's modulus 14% low and 20% (32 cases); index 7% high and 11% (18 cases); dielectric constant κ 4% high and 24% (8 cases, and 2 with no value); Tauc gap 22% low and 29% (27 cases). Over amorphous materials of all sorts, they were 1% high and 2% for 50 bond lengths, and 1% high and 13% for 53 coordination numbers. Between like materials the Tauc gap did no better than predicting no change. There were too few cases to judge dielectric constant κ. No formation energy or thermal conductivity was compared. The check didn't have our DFT code's relaxation, spectra and levels, so the errors with those are untested.", "properties": {"density": {"bar": "met", "least_change_taken_as_resolved": "10%"}, "Young's modulus": {"bar": "missed, with an error in a change of 20%, against a bar of 13% and 44% for predicting no change", "least_change_taken_as_resolved": "22%"}, "refractive index": {"bar": "missed, with an error in a change of 11%, against a bar of 3.5% and 22% for predicting no change", "least_change_taken_as_resolved": "13%"}, "mean bond length": {"bar": "missed, with an error in a change of 2.7% among films, against a bar of 2% and 22% for predicting no change", "least_change_taken_as_resolved": "4%"}, "mean coordination number": {"bar": "missed, with an error in a change of 13% (15% among films), against a bar of 10% and 69% for predicting no change", "least_change_taken_as_resolved": "17%"}}, "failed": {"Tauc gap, between like materials": "an error in a change of 29%, against a bar of 9% and 24% for predicting no change"}}, "atoms_in_the_cell": {"Sb": 46, "Te": 54}, "density_g_per_cm3": 5.936, "youngs_modulus_gpa": null, "mean_coordination": 2.6, "mean_bond_length_angstrom": 2.889, "formation_energy_ev_per_atom": 0.014, "refractive_index": 5.295, "tauc_gap_ev": 0.592, "bulk_modulus_gpa": null, "shear_modulus_gpa": null, "hse06_gap_between_levels_at_gamma_ev": 0.768, "failures": ["It gave no response to a field. As VASP had left it, its ε∞ was very uneven or far too large, as a level in the gap can make it, and is left out."], "structure_from_the_learned_potential": {"cubic_cell_side_angstrom": 14.966, "positions_angstrom": {"Sb": [[7.037, 14.749, 10.604], [8.703, 11.216, 3.608], [6.238, 11.981, 0.215], [10.118, 12.338, 10.149], [10.945, 3.742, 4.683], [8.258, 0.664, 3.648], [0.205, 9.704, 14.113], [1.973, 7.486, 6.473], [9.977, 8.31, 6.682], [11.548, 14.947, 2.491], [1.896, 4.016, 8.649], [4.711, 5.66, 14.945], [7.227, 10.7, 12.598], [12.475, 11.416, 5.62], [10.429, 3.739, 8.818], [3.343, 4.062, 3.712], [12.1, 6.688, 14.655], [8.618, 1.848, 11.902], [13.094, 2.722, 13.296], [0.781, 5.472, 13.157], [12.98, 6.777, 7.801], [8.17, 6.449, 12.29], [3.735, 14.585, 2.078], [14.83, 13.599, 0.116], [9.844, 7.505, 10.099], [4.993, 9.457, 0.793], [5.931, 7.84, 6.155], [6.948, 3.571, 6.463], [2.891, 13.432, 9.146], [4.226, 9.044, 9.902], [14.435, 3.018, 9.93], [0.223, 0.422, 8.714], [3.399, 2.142, 10.327], [1.604, 7.768, 2.532], [11.215, 9.207, 4.217], [7.903, 5.42, 2.213], [3.755, 13.269, 14.488], [5.32, 1.785, 0.763], [3.677, 14.474, 6.5], [11.873, 10.799, 1.328], [14.475, 11.084, 10.264], [13.297, 7.307, 4.863], [11.935, 5.52, 10.664], [0.031, 0.001, 4.778], [6.041, 12.522, 3.384], [1.286, 14.026, 12.447]], "Te": [[12.898, 11.609, 13.74], [5.022, 0.743, 13.126], [13.259, 3.935, 7.291], [5.562, 8.286, 12.494], [11.043, 1.495, 10.415], [13.897, 4.56, 0.424], [7.197, 4.169, 14.601], [10.652, 6.3, 2.203], [11.824, 10.091, 8.097], [7.685, 0.111, 0.828], [13.951, 7.487, 12.192], [6.143, 13.017, 6.2], [11.164, 9.425, 11.722], [8.675, 14.082, 8.421], [2.024, 12.806, 4.867], [0.971, 11.736, 7.951], [8.183, 10.255, 9.795], [4.519, 4.318, 11.83], [13.92, 8.326, 1.654], [7.575, 8.428, 1.453], [1.795, 10.89, 11.914], [5.35, 11.727, 9.929], [9.654, 1.825, 6.304], [1.605, 1.963, 6.198], [9.579, 12.424, 1.076], [10.527, 4.782, 13.069], [13.123, 2.147, 3.524], [13.806, 13.841, 10.935], [3.746, 9.65, 6.94], [10.172, 13.063, 5.237], [2.244, 7.462, 14.558], [4.314, 5.059, 6.405], [13.073, 14.77, 7.024], [5.855, 2.034, 4.296], [1.208, 0.816, 1.733], [6.245, 7.29, 8.924], [9.33, 8.944, 13.954], [9.003, 13.391, 12.549], [0.848, 1.973, 12.61], [1.706, 11.433, 1.039], [9.545, 2.864, 2.349], [0.468, 7.769, 8.903], [7.779, 4.1, 10.286], [13.456, 12.777, 2.823], [12.167, 0.362, 14.587], [8.402, 5.809, 5.308], [0.277, 9.34, 5.078], [4.79, 6.31, 2.824], [4.572, 10.136, 3.522], [5.477, 1.412, 8.56], [7.806, 10.146, 6.464], [0.789, 5.326, 3.742], [2.871, 3.622, 0.598], [2.629, 6.041, 10.658]]}}, "structure_relaxed_by_dft": {"cubic_cell_side_angstrom": 15.174, "positions_angstrom": {"Sb": [[6.965, 14.921, 10.645], [8.808, 11.505, 3.669], [6.3, 11.993, 0.027], [10.135, 12.527, 10.217], [11.126, 3.974, 4.914], [8.119, 0.763, 4.394], [0.216, 9.996, 14.306], [1.938, 7.625, 6.441], [10.244, 8.593, 6.951], [11.724, 0.238, 2.516], [2.03, 3.958, 8.937], [4.918, 5.797, 15.082], [7.299, 10.492, 12.854], [12.584, 11.621, 5.649], [10.539, 3.571, 9.194], [3.049, 3.83, 2.989], [12.176, 6.674, 14.905], [8.84, 1.262, 12.271], [13.146, 2.702, 13.377], [0.783, 5.458, 13.285], [13.226, 6.829, 7.825], [8.386, 6.356, 12.197], [3.727, 14.688, 1.851], [15.058, 13.856, 0.051], [10.229, 7.627, 10.254], [4.898, 9.599, 0.848], [5.977, 7.87, 6.36], [6.947, 4.009, 6.788], [2.926, 13.55, 9.182], [4.176, 9.277, 9.971], [14.58, 3.079, 9.792], [0.297, 0.461, 8.788], [3.504, 2.179, 10.75], [1.539, 7.731, 2.348], [11.256, 9.355, 4.326], [8.007, 5.418, 2.296], [4.072, 13.627, 14.333], [5.536, 1.746, 1.115], [3.787, 14.727, 6.58], [12.297, 11.154, 1.61], [14.77, 11.202, 10.349], [13.443, 7.513, 4.877], [12.337, 5.674, 10.946], [0.194, 0.081, 4.906], [6.071, 12.609, 3.221], [1.27, 14.197, 12.606]], "Te": [[13.054, 11.807, 14.068], [5.608, 0.813, 13.62], [13.868, 4.201, 7.104], [5.499, 8.387, 12.567], [11.216, 1.264, 10.675], [14.022, 4.554, 0.291], [7.486, 4.322, 14.861], [10.721, 6.304, 2.219], [12.0, 10.516, 8.225], [7.681, 15.088, 1.697], [14.065, 7.45, 12.377], [6.283, 13.316, 5.943], [11.209, 9.517, 12.067], [8.674, 14.318, 8.529], [2.126, 13.125, 4.92], [1.054, 11.794, 8.032], [8.242, 10.339, 9.849], [4.713, 4.485, 11.897], [14.08, 8.387, 1.538], [7.454, 8.45, 1.486], [1.824, 11.148, 12.084], [5.286, 11.909, 9.798], [9.939, 2.132, 6.785], [1.699, 2.004, 6.362], [9.806, 12.327, 1.171], [10.618, 4.783, 13.159], [13.243, 2.275, 3.718], [14.073, 13.952, 10.992], [3.768, 9.701, 6.95], [10.315, 13.38, 5.256], [2.253, 7.483, 14.666], [4.404, 5.369, 6.354], [13.417, 14.878, 7.05], [5.852, 2.364, 4.731], [1.3, 0.88, 1.526], [6.254, 7.519, 9.16], [9.3, 8.894, 14.245], [9.127, 13.606, 12.764], [0.638, 1.93, 12.615], [1.688, 11.659, 0.931], [9.508, 2.814, 2.846], [0.504, 7.8, 8.905], [7.98, 4.092, 10.279], [13.689, 13.305, 2.938], [12.262, 0.417, 14.797], [8.596, 5.975, 5.538], [0.272, 9.467, 5.044], [4.717, 6.094, 2.784], [4.456, 10.257, 3.501], [5.455, 1.497, 8.821], [8.079, 10.399, 6.967], [0.684, 5.28, 3.508], [3.047, 3.657, 0.116], [2.635, 6.105, 10.806]]}}, "structure_as_vasp_had_left_it": {"cubic_cell_side_angstrom": 15.171, "positions_angstrom": {"Sb": [[6.972, 14.906, 10.641], [8.809, 11.513, 3.68], [6.291, 11.996, 0.035], [10.146, 12.509, 10.22], [11.113, 3.985, 4.901], [8.111, 0.751, 4.399], [0.232, 9.985, 14.297], [1.949, 7.622, 6.432], [10.25, 8.571, 6.965], [11.704, 0.225, 2.524], [2.021, 3.95, 8.914], [4.9, 5.796, 15.069], [7.292, 10.501, 12.844], [12.594, 11.625, 5.643], [10.519, 3.58, 9.207], [3.047, 3.813, 3.002], [12.174, 6.665, 14.875], [8.825, 1.261, 12.289], [13.145, 2.698, 13.36], [0.784, 5.452, 13.273], [13.223, 6.828, 7.806], [8.37, 6.372, 12.235], [3.734, 14.712, 1.878], [15.042, 13.855, 0.062], [10.188, 7.654, 10.244], [4.904, 9.581, 0.86], [5.985, 7.878, 6.344], [6.954, 4.002, 6.793], [2.915, 13.563, 9.202], [4.175, 9.255, 9.969], [14.563, 3.077, 9.789], [0.273, 0.438, 8.799], [3.499, 2.166, 10.735], [1.557, 7.736, 2.368], [11.241, 9.363, 4.318], [7.999, 5.441, 2.285], [4.034, 13.611, 14.357], [5.542, 1.763, 1.093], [3.785, 14.74, 6.591], [12.297, 11.12, 1.627], [14.757, 11.182, 10.344], [13.447, 7.523, 4.839], [12.333, 5.704, 10.875], [0.187, 0.082, 4.898], [6.066, 12.617, 3.222], [1.264, 14.186, 12.603]], "Te": [[13.072, 11.816, 14.068], [5.592, 0.8, 13.598], [13.858, 4.19, 7.095], [5.529, 8.35, 12.568], [11.207, 1.267, 10.683], [14.024, 4.549, 0.288], [7.499, 4.35, 14.831], [10.732, 6.285, 2.21], [11.996, 10.525, 8.23], [7.681, 15.082, 1.686], [14.065, 7.458, 12.366], [6.285, 13.307, 5.956], [11.218, 9.535, 12.051], [8.697, 14.318, 8.524], [2.129, 13.121, 4.923], [1.049, 11.803, 8.028], [8.223, 10.337, 9.846], [4.704, 4.475, 11.896], [14.089, 8.379, 1.537], [7.481, 8.454, 1.492], [1.832, 11.125, 12.069], [5.278, 11.909, 9.847], [9.908, 2.146, 6.782], [1.707, 2.005, 6.352], [9.809, 12.314, 1.168], [10.641, 4.78, 13.123], [13.234, 2.267, 3.723], [14.052, 13.943, 10.989], [3.773, 9.712, 6.962], [10.326, 13.407, 5.246], [2.255, 7.479, 14.668], [4.399, 5.374, 6.352], [13.386, 14.876, 7.048], [5.84, 2.361, 4.733], [1.291, 0.901, 1.587], [6.268, 7.509, 9.149], [9.323, 8.901, 14.233], [9.117, 13.593, 12.774], [0.657, 1.924, 12.611], [1.712, 11.65, 0.93], [9.496, 2.804, 2.839], [0.509, 7.801, 8.902], [7.955, 4.096, 10.299], [13.69, 13.284, 2.942], [12.284, 0.4, 14.792], [8.591, 5.989, 5.527], [0.279, 9.486, 5.039], [4.713, 6.093, 2.786], [4.469, 10.244, 3.518], [5.47, 1.498, 8.808], [8.084, 10.394, 6.952], [0.683, 5.279, 3.527], [3.035, 3.644, 0.121], [2.629, 6.104, 10.79]]}}, "notes_on_the_results": {"why_null": "Values of youngs_modulus_gpa, bulk_modulus_gpa and shear_modulus_gpa that aren't known to be sound are left out."}, "run_times": ["melt and quench on a learned NEP in LAMMPS, and an anneal on PET-MAD-S 1.6, 6 runs (100 atoms): 1,187 to 1,518 s each on 4 vCPUs (AMD EPYC).", "r²SCAN+rVV10 relaxation in our DFT code, 6 runs (100 atoms): 64 to 255 s each on 8 vCPUs (AMD EPYC).", "r²SCAN optical spectrum and HSE06 levels in our DFT code, 6 runs (100 atoms): 132 to 226 s each on 16 vCPUs (AMD EPYC)."]}